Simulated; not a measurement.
{"title": "PH* → P* + H*, bridging the two atoms of one dimer (Ge and Ge) on Si(001)-2×1, with its top layer of Ge", "sort": "decomposition of an adsorbed fragment", "process": "epitaxy on Si from the vapour, or its doping, pretreatment or contamination", "equation": "PH* → P* + H*", "surface": "Si(001)-2×1, with its top layer of Ge: rows of dimers, eight to a cell. It is clean but for the reacting site. The site is the two atoms of one dimer (Ge and Ge), which the group bridges. In the equation, * marks a group on the surface.", "series": [{"series": "decomposition of an adsorbed fragment, as the reaction changes (crystal: Si; face: (001)-2×1; cover of the other sites: none; top layers: with its top layer of Ge; bridging the two atoms of one dimer (Ge and Ge))", "what_changes": "the reaction", "here": "PH* → P* + H*"}, {"series": "decomposition of an adsorbed fragment, as the top layers change (reaction: PH* → P* + H*; crystal: Si; face: (001)-2×1; cover of the other sites: none; site: the two atoms of one dimer, bridged)", "what_changes": "the top layers", "here": "with its top layer of Ge, bridging the two atoms of one dimer (Ge and Ge)"}, {"series": "decomposition of an adsorbed fragment, as the site changes (reaction: PH* → P* + H*; crystal: Si; face: (001)-2×1; cover of the other sites: none; top layers: with its top layer of Ge)", "what_changes": "the site", "here": "bridging the two atoms of one dimer (Ge and Ge)"}], "method": {"slab": "The slab has 7 atomic layers, and was built at the bulk's r²SCAN+rVV10 lattice constants. Its lowest two layers are held, as is the underside's ending of H. The top's reconstruction and cover were chosen, and weren't tested against others. For this record DFT relaxed all but the 64 held atoms of the slab's 146 (Ge₁₆Si₉₆PH₃₃), in a periodic cell of 15.37 by 15.37 Å at 90° (2.36 nm²) that is 25 Å high.", "dft": "Plane-wave PAW DFT in our DFT code, with a cutoff of 510 eV (around which the plane waves fade out), the single k-point (0.25, 0.25), Gaussian smearing of 0.02 eV and a dipole correction. Structures were converged on r²SCAN+rVV10's own forces, to 0.03 eV/Å unless a doubt says otherwise, by our optimiser, in which a learned potential only chooses the next point. Each energy is then a single point with a search for lower electronic states, magnetic ones included. The values in HSE06-D3(BJ), rev-vdW-DF2 and RPBE are such single points on r²SCAN+rVV10's structures, and not those methods' own minima or saddles. RPBE has no dispersion term, so can put a state that dispersion binds, as it does a large adsorbed molecule, far too high.", "search": "Paths were searched with the potential PET-MAD (PET-MAD-S 1.6, learned from r²SCAN without spin), with D3(BJ) added. From 4 choices of reacting atoms it relaxed 99 poses with the bonds half made, tried to climb from 5 of them to saddles, and drove the bonds from 10 other starts, and found 11 paths, repeats included. 2 of the lowest paths were then tried in DFT. The record gives one that runs downhill from the gas if there is one, and otherwise the lowest, preferring those without side reactions. Each saddle has a negative curvature in DFT, and was followed down on both sides. A lower path, or another reaction altogether, may exist.", "zero_point_terms": "They are harmonic, from the vibrations of 8 atoms at and around the reacting bonds, with all the others held. Each is for r²SCAN+rVV10's own states, and needn't suit a method whose value is between others.", "warnings": "The optimiser's points go through the program's interface for dynamics, which can warn of a trajectory's energy whenever the search jumps to an unrelated structure. A real change of electronic state at a given structure shows against its single point, and is then listed as a doubt."}, "known_errors": ["This sort of step missed our check against measurements. Against a barrier that we estimated from the measured lifetime of SiH₃ on Si(001) and an assumed prefactor, with zero-point terms added and the lowest of our mechanisms, r²SCAN+rVV10 was 0.34 eV too low (36% of its size). On the same structures the error was 0.34 eV (37%) in HSE06-D3(BJ), 0.53 eV (56%) in rev-vdW-DF2, 0.40 eV (43%) in RPBE.", "In 94 random steps of this kind, a second search with two to four times the tries found a path more than 0.1 eV lower, or one with no barrier, in 6, where barriers averaged 1.0 eV. Six slower ones hadn't ended, and neither search can find a mechanism that wasn't among its routes.", "On our structures, mostly of non-metals, VASP's single points repeated 133 of r²SCAN+rVV10's barriers to 0.008 eV on average (1% of their mean size), and 159 reaction energies to 0.012 eV (1%). A finer k-mesh moved such values by under 0.01 eV on average (under 1%), and by 0.17 eV at most.", "Energies are electronic ones, extrapolated to no smearing, with no zero-point, thermal or entropy terms and no spin–orbit coupling. They hold for this slab and coverage, and the slab's size wasn't varied for this case."], "reacting_bonds": {"site_and_mechanism": "the group's H moves to a surface Ge atom that is two bonds from its site", "bonds_to_form": ["H146–Ge8"], "bonds_to_break": ["P145–H146"]}, "outcome": "One saddle was found on the path.", "values": [{"quantity": "barrier", "definition": "The energy of the saddle less that of the surface before the step. The path itself starts 0.14 eV above the latter, and no barrier between those two was calculated.", "eV": {"r²SCAN+rVV10": 1.4, "HSE06-D3(BJ)": 1.59, "rev-vdW-DF2": 1.34, "RPBE": 1.4}, "agreement": "The slab's 3 methods with dispersion span 0.25 eV, or 18% of r²SCAN+rVV10's value.", "zero_point_term_to_add_eV": {"r²SCAN+rVV10": -0.09}}, {"quantity": "reverse barrier", "definition": "The energy of the saddle less that of the path's end.", "eV": {"r²SCAN+rVV10": 1.01, "HSE06-D3(BJ)": 1.12, "rev-vdW-DF2": 1.03, "RPBE": 1.0}, "agreement": "The slab's 3 methods with dispersion span 0.11 eV, or 11% of r²SCAN+rVV10's value.", "zero_point_term_to_add_eV": {"r²SCAN+rVV10": -0.07}}, {"quantity": "reaction energy", "definition": "The energy of the path's end less that of the surface before the step. It's negative where the step releases energy. The product is the minimum in which this path ends, and may not be the lowest.", "eV": {"r²SCAN+rVV10": 0.38, "HSE06-D3(BJ)": 0.46, "rev-vdW-DF2": 0.31, "RPBE": 0.4}, "agreement": "The slab's 3 methods with dispersion agree on the sign, and span 0.15 eV, or 39% of r²SCAN+rVV10's value. RPBE, without dispersion, has the same sign as r²SCAN+rVV10.", "zero_point_term_to_add_eV": {"r²SCAN+rVV10": -0.02}}], "rate_constants": {"about": "log₁₀ of rates in s⁻¹ over one saddle at one site, by harmonic transition-state theory. Each takes its method's energies, and r²SCAN+rVV10's quantum vibrations of the atoms that the zero-point terms cover, with those under 50 cm⁻¹ raised to that. The spread is that of the methods with dispersion. It isn't the whole error, since tunnelling, other paths, anharmonic motion and the other atoms' entropy are left out. None is given where a barrier is too low for the theory, or from a molecule that the method binds by under 3kT. They haven't been checked against measurements, and aren't rates of growth or etching.", "tables": [{"of": "From the surface before the step over the saddle.", "rates": [{"celsius": 400, "log10_per_second": {"r²SCAN+rVV10": 2.9, "HSE06-D3(BJ)": 1.5, "rev-vdW-DF2": 3.3, "RPBE": 2.8}, "spread_in_decades": 1.8}, {"celsius": 600, "log10_per_second": {"r²SCAN+rVV10": 5.2, "HSE06-D3(BJ)": 4.1, "rev-vdW-DF2": 5.5, "RPBE": 5.1}, "spread_in_decades": 1.4}, {"celsius": 800, "log10_per_second": {"r²SCAN+rVV10": 6.6, "HSE06-D3(BJ)": 5.7, "rev-vdW-DF2": 6.9, "RPBE": 6.6}, "spread_in_decades": 1.2}, {"celsius": 1000, "log10_per_second": {"r²SCAN+rVV10": 7.6, "HSE06-D3(BJ)": 6.9, "rev-vdW-DF2": 7.8, "RPBE": 7.6}, "spread_in_decades": 0.9}]}, {"of": "Backwards from the path's end over the saddle.", "rates": [{"celsius": 400, "log10_per_second": {"r²SCAN+rVV10": 5.9, "HSE06-D3(BJ)": 5.1, "rev-vdW-DF2": 5.7, "RPBE": 6.0}, "spread_in_decades": 0.8}, {"celsius": 600, "log10_per_second": {"r²SCAN+rVV10": 7.6, "HSE06-D3(BJ)": 6.9, "rev-vdW-DF2": 7.4, "RPBE": 7.6}, "spread_in_decades": 0.7}, {"celsius": 800, "log10_per_second": {"r²SCAN+rVV10": 8.6, "HSE06-D3(BJ)": 8.1, "rev-vdW-DF2": 8.5, "RPBE": 8.7}, "spread_in_decades": 0.5}, {"celsius": 1000, "log10_per_second": {"r²SCAN+rVV10": 9.3, "HSE06-D3(BJ)": 8.9, "rev-vdW-DF2": 9.3, "RPBE": 9.4}, "spread_in_decades": 0.4}]}]}, "notes": ["A separate search over sites and conformers found no product of this equation alone that lies more than 0.05 eV below this path's."], "states": {"about": "All of these are r²SCAN+rVV10's, unless a key names another method. An atom's number is its place in the cell, and a bonded neighbour is any atom within about 1.3 times the sum of the covalent radii, which at a saddle can be a mere contact. Energies count from the surface before the step, with any arriving gas far away. An imaginary wavenumber is from DFT's curvature along a direction that the optimiser's model gave, so its size is a lower limit. Stiff vibrations are the harmonic ones above 1300 cm⁻¹, of the atoms around the reacting bonds alone. Bader's charges are left out where their basins were doubtful, and on a slab with covalent bonds between like atoms, where their signs can mislead. Löwdin's are on another scale, and are too positive by the electrons that their orbitals miss, as their mean shows. A slab's gap and edges are those of the whole thin slab at its k-points, surface states and underside included, so they aren't the material's own. Those points omit Γ, so they can overstate even the slab's gap, and serve only to compare states. The dipole is the whole cell's, and is positive where its positive end is on top.", "in_order": [{"state": "the surface before the step", "is": "a minimum", "energy_eV": 0.0, "lengths_Å": {"H146–Ge8": 5.8, "P145–H146": 1.43}, "stiff_vibrations_per_cm": [2332], "bonded_neighbours_Å": {"Ge8": "Si24 2.36, Si20 2.37, Ge7 2.51", "P145": "H146 1.43, Ge12 2.34, Ge11 2.35", "H146": "P145 1.43"}, "loewdin_charges_e": {"Ge8": 0.18, "P145": 0.03, "H146": 0.05, "mean of all atoms": 0.04}, "gap_eV": {"r²SCAN+rVV10": 0.62, "HSE06-D3(BJ)": 0.96}, "band_edges_from_the_vacuum_eV": {"r²SCAN+rVV10": {"highest_filled": -5.07, "lowest_empty": -4.45}, "HSE06-D3(BJ)": {"highest_filled": -5.16, "lowest_empty": -4.21}}, "dipole_e_Å": -0.06}, {"state": "the path's start", "is": "a minimum", "energy_eV": 0.14, "lengths_Å": {"H146–Ge8": 3.41, "P145–H146": 1.43}}, {"state": "the saddle", "is": "a saddle", "energy_eV": 1.4, "lengths_Å": {"H146–Ge8": 1.69, "P145–H146": 2.18}, "angles_deg": {"P145–H146–Ge8": 144}, "imaginary_wavenumber_per_cm": 682, "bonded_neighbours_Å": {"Ge8": "H146 1.69, Si24 2.39, Si20 2.48, Ge7 2.47", "P145": "Ge12 2.25, Ge11 2.32", "H146": "Ge8 1.69"}, "loewdin_charges_e": {"Ge8": -0.04, "P145": -0.12, "H146": 0.02, "mean of all atoms": 0.04}, "gap_eV": {"r²SCAN+rVV10": 0.46, "HSE06-D3(BJ)": 0.69}, "dipole_e_Å": -0.18}, {"state": "the path's end", "is": "a minimum", "energy_eV": 0.38, "lengths_Å": {"H146–Ge8": 1.54, "P145–H146": 3.67}, "stiff_vibrations_per_cm": [2049], "bonded_neighbours_Å": {"Ge8": "H146 1.54, Si24 2.39, Si20 2.39, Ge7 2.57", "P145": "Ge12 2.23, Ge11 2.24", "H146": "Ge8 1.54"}, "loewdin_charges_e": {"Ge8": 0.05, "P145": -0.04, "H146": -0.02, "mean of all atoms": 0.04}, "gap_eV": {"r²SCAN+rVV10": 0.74, "HSE06-D3(BJ)": 1.05}, "dipole_e_Å": -0.15}]}, "structures": {"about": "Positions in Å of the reacting groups and the atoms that hold them, with the vacuum along +z. The slab is periodic in its plane, so two bonded atoms may be printed a cell apart. The minima and saddles are r²SCAN+rVV10's.", "the path's start": "Ge7 8.78 3.82 14.69; Ge8 11.16 3.79 15.42; Ge11 8.33 7.73 14.91; Ge12 10.89 7.65 14.89; Si20 11.44 1.93 13.83; Si24 11.43 5.60 13.80; P145 9.64 7.80 16.86; H146 9.63 6.38 17.03", "the saddle": "Ge7 8.54 3.84 14.64; Ge8 10.93 3.98 15.22; Ge11 8.31 7.64 15.11; Ge12 10.96 7.63 14.92; Si20 11.44 1.93 13.92; Si24 11.46 5.70 13.66; P145 9.82 7.12 16.80; H146 10.59 5.12 16.43", "the path's end": "Ge7 8.25 3.82 15.44; Ge8 10.79 3.80 15.08; Ge11 8.12 7.67 14.83; Ge12 11.05 7.65 14.94; Si20 11.42 1.87 13.82; Si24 11.53 5.65 13.76; P145 9.54 6.96 16.42; H146 11.49 3.85 16.45"}, "run_times": ["relaxations with the learned potential PET-MAD and D3(BJ) (146 atoms): 66 s on 8 vCPUs (AMD EPYC).", "r²SCAN+rVV10 relaxation in our DFT code, with the learned potential PET-MAD choosing the steps, 4 runs (146 atoms): 82 to 213 s each on 16 vCPUs (AMD EPYC, Intel Xeon).", "r²SCAN+rVV10 single point in our DFT code, with a search for lower electronic states, 10 runs (146 atoms): 141 to 568 s each on 16 vCPUs (AMD EPYC, Intel Xeon).", "search for the step's paths with the learned potential PET-MAD and D3(BJ) (146 atoms): 2,748 s on 16 vCPUs (Intel Xeon).", "r²SCAN+rVV10 search for saddles and their ends in our DFT code, with the learned potential PET-MAD choosing the steps, 2 runs (146 atoms): 2,149 to 4,241 s each on 16 vCPUs (AMD EPYC, Intel Xeon).", "rev-vdW-DF2 single point in our DFT code, with a search for lower electronic states (146 atoms): 112 s on 16 vCPUs (AMD EPYC).", "RPBE single point in our DFT code, with a search for lower electronic states (146 atoms): 94 s on 16 vCPUs (AMD EPYC).", "HSE06-D3(BJ) single point in our DFT code, with a search for lower electronic states (146 atoms): 23 s on one H200.", "rev-vdW-DF2 single points on 2 structures in our DFT code, with a search for lower electronic states, 2 runs (146 atoms): 181 to 208 s each on 16 vCPUs (AMD EPYC).", "RPBE single points on 2 structures in our DFT code, with a search for lower electronic states, 2 runs (146 atoms): 291 to 334 s each on 16 vCPUs (AMD EPYC).", "HSE06-D3(BJ) single points on 2 structures in our DFT code, with a search for lower electronic states (146 atoms): 43 s on one H200.", "r²SCAN+rVV10 force constants by finite differences in our DFT code, 5 runs (146 atoms): 586 to 1,430 s each on 16 vCPUs (AMD EPYC, Intel Xeon).", "HSE06-D3(BJ) single points on 2 structures in our DFT code, with a search for lower electronic states (146 atoms): 47 s on one H100.", "search for the lowest product with the learned potential PET-MAD and D3(BJ) (146 atoms): 514 s on 16 vCPUs (AMD EPYC)."]}